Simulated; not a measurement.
{"formula": "ZrNiAl2", "space_group": "Cmcm", "property": "orbital make-up of the electronic states", "method": {"name": "r²SCAN, with Löwdin's projections of the states", "program": "our DFT code", "known_error": "In our tests on 61 crystals, our DFT code and VASP agreed within 0.05 eV on a centre and 1 point on a share nine times in ten, but another choice of orbitals often changes a share by 10 to 60% of itself, and typically moves a centre by 0.1 eV, or by 0.3 for an early metal's d and 0.7 for a metal's p."}, "notes": ["Our DFT code projects the states on free atoms' orbitals, made orthogonal by Löwdin's method, and our own script averages over energy, so counts and shares are approximate.", "A shell's centre is the mean energy of the middle 80% of its filled states, over all its element's atoms, and its marks are the means around their 10% and 90% points. Its count includes its share of the bonds, so a formally empty shell has one too.", "Energies are from the Fermi level, and states are counted down to −12 eV, or −17 for Zr 4d and Al 3p. A shell may have gaps between its marks, so its centre is a mean and needn't be a level. Weight in a distant band can pull a mark far out, and the centre too.", "Densities of states are of both spins, and are converged to about 5%, except beside narrow peaks and in dips. Those at the Fermi level are averaged over about 0.1 eV, so beside a steep edge they take in its tail.", "The rest of the states lies in shells that aren't named, such as most elements' outer s, or in no orbital, as between the atoms. Most metals' empty p shells aren't projected on, so their neighbours' counts and shares take in part of that weight."], "values": {"filled_shells": {"Zr 4d": {"electrons_per_atom": 3.1, "centre_eV": -2.41, "lower_mark_eV": -5.7, "upper_mark_eV": -0.6}, "Ni 3d": {"electrons_per_atom": 8.9, "centre_eV": -2.66, "lower_mark_eV": -3.7, "upper_mark_eV": -1.5}, "Al 3p": {"electrons_per_atom": 2.4, "centre_eV": -3.47, "lower_mark_eV": -7.1, "upper_mark_eV": -1.1}}, "states_at_the_fermi_level_per_eV_per_atom": 0.36, "mean_states_per_eV_per_atom_in_ranges_from_the_fermi_level": {"−1.5 to 0 eV": 0.52, "−0.3 to 0 eV": 0.29, "0 to 0.3 eV": 0.55, "0 to 1.5 eV": 0.6}, "shares_at_the_fermi_level_percent": {"Zr 4d": 52, "Al 3p": 21, "Ni 3d": 19, "the rest": 8}, "states_at_the_fermi_level_per_eV_per_atom_of_its_element": {"Zr 4d": 0.75, "Ni 3d": 0.28, "Al 3p": 0.15}}, "structure": {"cell": {"a": 4.047, "b": 9.565, "c": 6.463}, "sites": [["Zr", "4c", 0, 0.0672, 0.25], ["Ni", "4c", 0, 0.792, 0.25], ["Al", "8f", 0, 0.3576, 0.0498]], "relaxed_in": "r²SCAN", "starting_structure": "a calculated one from the Open Quantum Materials Database"}, "ground_state": {"method": "r²SCAN", "program": "our DFT code", "energy_above_hull_meV_per_atom": 5, "magnetic_order": "none"}, "notes_on_the_results": {"notes": ["Within 1.5 eV of the Fermi level the density of states, per eV and atom and averaged over about 0.1 eV, is highest (1.00) at +0.40 eV. It stays above half of that from +0.12 to +1.18 eV. Within 1.5 eV of the Fermi level it is lowest (0.19) at −0.40 eV."]}, "run_times": {"this_property": ["Our DFT code, r²SCAN single point with density of states (8 atoms, 600 k-points, 3,240-point k-mesh for the density of states): 22 s on 16 vCPUs (AMD EPYC)."]}}